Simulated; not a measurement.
{"series": "Capture at the (+2/+1) level of Mg_Hf in Hf₀.₅Zr₀.₅O₂ in hafnia's polar orthorhombic form, with Hf and Zr in alternate (001) planes, alone and with a neighbouring defect", "what_changes": "the neighbour", "about": "These values are gathered from the members' own records, and the series may have further members that aren't given here. A pair of members is compared in the methods that have both. The methods disagree on it if two put it in opposite orders, each by more than any stated margin, and it's otherwise too close to tell if one is within that margin. Signs are counted likewise. A percentage is null where the mean size is within the margin. Agreement between methods doesn't show that they're right.", "quantities": [{"quantity": "the level above the valence band, in eV", "methods_and_checks": ["DFT, in supercells of 120 to 224 sites, with the screened hybrid HSE06, r²SCAN with 1/ε∞ of exact exchange (DD-r²SCAN), the middle-range hybrid HISS and plain r²SCAN. Each has its own band edges and its own curves, along the line between the two charges' minima. A small v is a vacancy. HSE06's levels passed their lab check, missing 55 measured ones, mostly in Si, Ge and GaN, by 0.13 eV on average (10% of the gap), while HISS's and r²SCAN's failed it. HSE06's differences within a host missed by 0.14 eV, nearly their own mean size, its only three in oxides were about 0.4 eV too shallow, and no gate oxide or silicon nitride was checked."], "members": [{"member": "Mg_Hf–v_O", "note": "It lies on site 2 of O's 4 kinds (2 Hf and 1 Zr at a mean 2.11 Å in the crystal). +1 is never the stable charge. Its own record has further notes.", "HSE06": 1.32, "DD-r²SCAN": 1.4, "HISS": 1.77, "r²SCAN": 0.25}, {"member": "C_O–Mg_Hf", "note": "It lies on site 2 of O's 4 kinds (2 Hf and 1 Zr at a mean 2.11 Å in the crystal). +1 is never the stable charge. Its own record has further notes. In C_O–Mg_Hf(+2), C has left its site. In C_O–Mg_Hf(+1), C has left its site.", "HSE06": 3.65, "DD-r²SCAN": 3.93, "HISS": 4.23, "r²SCAN": 2.75}, {"member": "Mg_Hf–Sc_Hf", "note": "Its own record has further notes. It's outside the gap in r²SCAN. The search for starts, in HSE06 or r²SCAN, met a state well under its own lowest Mg_Hf–Sc_Hf(+2), at this charge or another, in which the host had rearranged further or another defect had formed. That state wasn't taken as a start. The search for starts, in HSE06 or r²SCAN, met a state well under its own lowest Mg_Hf–Sc_Hf(+1), at this charge or another, in which the host had rearranged further or another defect had formed. That state wasn't taken as a start.", "HSE06": 0.52, "DD-r²SCAN": 0.91, "HISS": 1.02, "r²SCAN": -0.15}, {"member": "Ga_Hf–Mg_Hf", "note": "Its own record has further notes. It's outside the gap in r²SCAN.", "HSE06": 0.39, "HISS": 0.88}, {"member": "Mg_Hf–Sr_Hf", "note": "Its own record has further notes. It's outside the gap in r²SCAN. The search for starts, in HSE06 or r²SCAN, met a state well under its own lowest Mg_Hf–Sr_Hf(+2), at this charge or another, in which the host had rearranged further or another defect had formed. That state wasn't taken as a start.", "HISS": 0.94, "r²SCAN": -0.17}, {"member": "La_Hf–Mg_Hf", "note": "Its own record has further notes. It's outside the gap in r²SCAN. The search for starts, in HSE06 or r²SCAN, met a state well under its own lowest La_Hf–Mg_Hf(+2), at this charge or another, in which the host had rearranged further or another defect had formed. That state wasn't taken as a start. The search for starts, in HSE06 or r²SCAN, met a state well under its own lowest La_Hf–Mg_Hf(+1), at this charge or another, in which the host had rearranged further or another defect had formed. That state wasn't taken as a start.", "HSE06": 0.41, "DD-r²SCAN": 0.82, "HISS": 0.92, "r²SCAN": -0.2}, {"member": "La_Zr–Mg_Hf", "note": "Its own record has further notes. It's outside the gap in r²SCAN. The search for starts, in HSE06 or r²SCAN, met a state well under its own lowest La_Zr–Mg_Hf(+2), at this charge or another, in which the host had rearranged further or another defect had formed. That state wasn't taken as a start. The search for starts, in HSE06 or r²SCAN, met a state well under its own lowest La_Zr–Mg_Hf(+1), at this charge or another, in which the host had rearranged further or another defect had formed. That state wasn't taken as a start.", "HSE06": 0.47, "DD-r²SCAN": 0.83, "r²SCAN": -0.13}, {"member": "Mg_Hf–Ta_Hf", "note": "Its own record has further notes. It's outside the gap in r²SCAN.", "HISS": 1.12, "r²SCAN": -0.12}, {"member": "Mg_Hf–W_Hf", "note": "+1 is never the stable charge. Its own record has further notes. Its +2 is a form that was reached from a neighbouring charge, 0.35 eV (6% of the gap) under the search's, and other members may have such a form uncounted.", "HSE06": 1.12, "DD-r²SCAN": 1.2, "HISS": 1.54}]}, {"quantity": "the mean of the two charges' relaxation energies, in eV", "methods_and_checks": ["DFT, in supercells of 120 to 224 sites, with the screened hybrid HSE06, r²SCAN with 1/ε∞ of exact exchange (DD-r²SCAN), the middle-range hybrid HISS and plain r²SCAN. Each has its own band edges and its own curves, along the line between the two charges' minima. A small v is a vacancy. These missed their lab check: 20 in HSE06, mostly in GaN, were too large by 0.17 eV on average (53% of their mean), as an offset and not a factor, though changes within a host were good to 28%."], "members": [{"member": "Mg_Hf–v_O", "note": "It lies on site 2 of O's 4 kinds (2 Hf and 1 Zr at a mean 2.11 Å in the crystal). +1 is never the stable charge. Its own record has further notes. HSE06's, DD-r²SCAN's and r²SCAN's rest on an extended curve.", "HSE06": 3.58, "DD-r²SCAN": 3.71, "HISS": 4.05}, {"member": "C_O–Mg_Hf", "note": "It lies on site 2 of O's 4 kinds (2 Hf and 1 Zr at a mean 2.11 Å in the crystal). +1 is never the stable charge. Its own record has further notes. In C_O–Mg_Hf(+2), C has left its site. In C_O–Mg_Hf(+1), C has left its site.", "HSE06": 1.22, "DD-r²SCAN": 1.31, "HISS": 1.38, "r²SCAN": 1.15}, {"member": "Mg_Hf–Sc_Hf", "note": "Its own record has further notes. HSE06's, DD-r²SCAN's and r²SCAN's rest on an extended curve.", "HSE06": 1.24, "DD-r²SCAN": 1.32, "HISS": 1.44}, {"member": "Ga_Hf–Mg_Hf", "note": "Its own record has further notes. HSE06's and DD-r²SCAN's rest on an extended curve.", "HSE06": 1.11, "DD-r²SCAN": 1.22, "HISS": 1.36}, {"member": "Mg_Hf–Sr_Hf", "note": "Its own record has further notes. HSE06's and DD-r²SCAN's rest on an extended curve.", "HSE06": 1.34, "DD-r²SCAN": 1.39, "HISS": 1.38}, {"member": "La_Hf–Mg_Hf", "note": "Its own record has further notes. HSE06's, DD-r²SCAN's and r²SCAN's rest on an extended curve.", "HSE06": 1.14, "DD-r²SCAN": 1.24, "HISS": 1.36, "r²SCAN": 0.72}, {"member": "La_Zr–Mg_Hf", "note": "Its own record has further notes."}, {"member": "Mg_Hf–Ta_Hf", "note": "Its own record has further notes. HSE06's, DD-r²SCAN's and r²SCAN's rest on an extended curve.", "HSE06": 1.33, "DD-r²SCAN": 1.43, "HISS": 1.55}, {"member": "Mg_Hf–W_Hf", "note": "+1 is never the stable charge. Its own record has further notes. Its +2 is a form that was reached from a neighbouring charge, 0.35 eV (6% of the gap) under the search's, and other members may have such a form uncounted. HSE06's, DD-r²SCAN's, HISS's and r²SCAN's rest on an extended curve.", "HSE06": 3.01, "DD-r²SCAN": 3.16, "HISS": 3.54}]}, {"quantity": "the classical barrier to capturing an electron, in eV, where the level is in the gap and the curves give one under 2.5", "methods_and_checks": ["DFT, in supercells of 120 to 224 sites, with the screened hybrid HSE06, r²SCAN with 1/ε∞ of exact exchange (DD-r²SCAN), the middle-range hybrid HISS and plain r²SCAN. Each has its own band edges and its own curves, along the line between the two charges' minima. A small v is a vacancy. These missed their lab check: half of 16 in HSE06 were 0.12 to 2.3 eV where the measured activation energy is under 0.09, so a high one doesn't show that the real capture is slow."], "members": [{"member": "Mg_Hf–v_O", "note": "It lies on site 2 of O's 4 kinds (2 Hf and 1 Zr at a mean 2.11 Å in the crystal). +1 is never the stable charge. Its own record has further notes. HSE06's, HISS's and r²SCAN's rest on an extended curve.", "HSE06": 0.0, "HISS": 0.01, "r²SCAN": 0.0}, {"member": "C_O–Mg_Hf", "note": "It lies on site 2 of O's 4 kinds (2 Hf and 1 Zr at a mean 2.11 Å in the crystal). +1 is never the stable charge. Its own record has further notes. In C_O–Mg_Hf(+2), C has left its site. In C_O–Mg_Hf(+1), C has left its site. DD-r²SCAN's and HISS's rest on an extended curve."}, {"member": "Mg_Hf–Sc_Hf", "note": "Its own record has further notes. HSE06's is over 2.5."}, {"member": "Ga_Hf–Mg_Hf", "note": "Its own record has further notes. HSE06's is over 2.5."}, {"member": "Mg_Hf–Sr_Hf", "note": "Its own record has further notes. HSE06's and DD-r²SCAN's rest on an extended curve."}, {"member": "La_Hf–Mg_Hf", "note": "Its own record has further notes. HSE06's is over 2.5."}, {"member": "La_Zr–Mg_Hf", "note": "Its own record has further notes."}, {"member": "Mg_Hf–Ta_Hf", "note": "Its own record has further notes."}, {"member": "Mg_Hf–W_Hf", "note": "+1 is never the stable charge. Its own record has further notes. Its +2 is a form that was reached from a neighbouring charge, 0.35 eV (6% of the gap) under the search's, and other members may have such a form uncounted. HSE06's is 0.0 to 0.3, by where the extension begins. DD-r²SCAN's and r²SCAN's rest on an extended curve.", "DD-r²SCAN": 0.06, "r²SCAN": 0.08}]}, {"quantity": "the classical barrier to capturing a hole, in eV, where the level is in the gap and the curves give one under 2.5", "methods_and_checks": ["DFT, in supercells of 120 to 224 sites, with the screened hybrid HSE06, r²SCAN with 1/ε∞ of exact exchange (DD-r²SCAN), the middle-range hybrid HISS and plain r²SCAN. Each has its own band edges and its own curves, along the line between the two charges' minima. A small v is a vacancy. These missed their lab check: half of 16 in HSE06 were 0.12 to 2.3 eV where the measured activation energy is under 0.09, so a high one doesn't show that the real capture is slow."], "members": [{"member": "Mg_Hf–v_O", "note": "It lies on site 2 of O's 4 kinds (2 Hf and 1 Zr at a mean 2.11 Å in the crystal). +1 is never the stable charge. Its own record has further notes."}, {"member": "C_O–Mg_Hf", "note": "It lies on site 2 of O's 4 kinds (2 Hf and 1 Zr at a mean 2.11 Å in the crystal). +1 is never the stable charge. Its own record has further notes. In C_O–Mg_Hf(+2), C has left its site. In C_O–Mg_Hf(+1), C has left its site."}, {"member": "Mg_Hf–Sc_Hf", "note": "Its own record has further notes. DD-r²SCAN's rests on an extended curve.", "DD-r²SCAN": 0.03, "HISS": 0.03}, {"member": "Ga_Hf–Mg_Hf", "note": "Its own record has further notes. DD-r²SCAN's rests on an extended curve.", "DD-r²SCAN": 0.03, "HISS": 0.04}, {"member": "Mg_Hf–Sr_Hf", "note": "Its own record has further notes. DD-r²SCAN's rests on an extended curve.", "DD-r²SCAN": 0.03, "HISS": 0.03}, {"member": "La_Hf–Mg_Hf", "note": "Its own record has further notes. DD-r²SCAN's rests on an extended curve.", "DD-r²SCAN": 0.03, "HISS": 0.03}, {"member": "La_Zr–Mg_Hf", "note": "Its own record has further notes."}, {"member": "Mg_Hf–Ta_Hf", "note": "Its own record has further notes. DD-r²SCAN's rests on an extended curve.", "DD-r²SCAN": 0.03, "HISS": 0.03}, {"member": "Mg_Hf–W_Hf", "note": "+1 is never the stable charge. Its own record has further notes. Its +2 is a form that was reached from a neighbouring charge, 0.35 eV (6% of the gap) under the search's, and other members may have such a form uncounted."}]}]}